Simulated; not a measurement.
{"formula": "Rb2AgNbTe4", "space_group": "Fddd", "property": "electric field gradients and quadrupole couplings", "method": {"name": "r²SCAN+rVV10", "program": "dft", "known_error": "In our tests on 74 crystals, 83 quadrupole couplings of various elements lay typically 10% from the measured ones, and within 25% four times in five, though small ones can be far off."}, "notes": ["The gradients are for atoms at rest. Vzz is the tensor's principal value of largest size. A coupling is the size of eQVzz/h, for the isotope's tabulated quadrupole moment Q (Stone, IAEA, INDC(NDS)-0833, 2021).", "Spin–orbit coupling is left out, which can move the gradients at and beside Te. In our tests it moved some heavy elements' by next to nothing, and Bi's in Bi₂Se₃ by over half.", "The remaining notes are on the crystal's structure and ground state.", "r²SCAN+rVV10 puts Cu's and Ag's filled d levels too high, so such a compound's gap is typically 0.6 to 1.1 eV too narrow, and can close."], "values": {"sites": {"Rb": {"Vzz_1e21_V_per_m2": 0.96, "asymmetry": 0.47, "isotope": "87Rb", "quadrupole_coupling_size_MHz": 3.08, "highest_NQR_line_MHz": 1.6}, "Ag": {"Vzz_1e21_V_per_m2": -4.01, "asymmetry": 0.2}, "Nb": {"Vzz_1e21_V_per_m2": -1.51, "asymmetry": 0.34, "Vzz_axis": "along b", "isotope": "93Nb", "quadrupole_coupling_size_MHz": 11.7, "highest_NQR_line_MHz": 1.93}, "Te": {"Vzz_1e21_V_per_m2": 13.4, "asymmetry": 0.51}}}, "structure": {"origin_choice": 2, "cell": {"a": 6.369, "b": 14.535, "c": 25.819}, "sites": [["Rb", "16g", 0.125, 0.125, 0.4427], ["Ag", "8a", 0.125, 0.125, 0.125], ["Nb", "8b", 0.125, 0.125, 0.625], ["Te", "32h", 0.1047, 0.2687, 0.9349]], "relaxed_in": "r²SCAN+rVV10", "starting_structure": "a calculated one, made by putting other elements into a structure from the Materials Project or the Crystallography Open Database and relaxing it with the learned potential PET-OMat"}, "ground_state": {"method": "r²SCAN+rVV10", "program": "dft", "energy_above_hull_meV_per_atom": 0, "magnetic_order": "none"}, "notes_on_the_results": {"notes": ["By Löwdin's projections, Nb's d orbitals hold 4.19 electrons, and dxy + dx²−y² − (dxz + dyz)/2 − dz² is −0.06, with z along the axis of Vzz. These counts move charge from anions to cations, so they compare only between sites with like neighbours, and to about 0.03 electron. A positive imbalance makes Vzz more positive, but uneven p orbitals, which aren't counted, often outweigh it."]}, "run_times": {"this_property": ["r²SCAN+rVV10 single point with electric field gradients (16 atoms, 81 k-points): 21 s on 16 vCPUs (Intel Xeon).", "r²SCAN+rVV10 single point (16 atoms, 81 k-points): 23 s on 16 vCPUs (Intel Xeon).", "Together these used 12 vCPU-minutes."]}}